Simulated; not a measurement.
{"formula": "Y2RuIr", "space_group": "P4/mmm", "property": "plasma frequency and Fermi velocity", "method": {"name": "r²SCAN", "program": "The DFT code and BoltzTraP2 26.3.1", "known_error": "In our tests on 28 metals, its plasma frequencies missed the measured ones by 13% in the median and were mostly too high, most of all in the magnets Fe and FeSn, at 1.7 and 2.6 times the measured."}, "notes": ["BoltzTraP2 interpolated the bands from 600 irreducible k-points. The sums over the Fermi surface are at 300 K, without spin–orbit coupling. The plasma frequency is Drude's, unscreened. All electrons are taken to have one mean free path λ, which isn't calculated. Correlations that make electrons heavier are left out."], "caution": "The crystal's structure or ground state is in some doubt; see the notes after the results.", "structure": {"cell": {"a": 3.407, "c": 6.788}, "sites": [["Y", "2g", 0, 0, 0.2477], ["Ru", "1c", 0.5, 0.5, 0], ["Ir", "1d", 0.5, 0.5, 0.5]], "relaxed_in": "r²SCAN", "starting_structure": "a calculated one from the Alexandria database"}, "values": {"plasma_frequency_eV": 5.81, "rms_fermi_velocity_1e5_m_per_s": 7.53, "resistivity_times_mean_free_path_1e-16_ohm_m2": 11.5, "lowest_plasma_frequency_eV": 5.79, "highest_plasma_frequency_eV": 5.84, "resistivity_times_mean_free_path_along_best_axis_1e-16_ohm_m2": 11.4, "resistivity_times_mean_free_path_along_worst_axis_1e-16_ohm_m2": 11.8}, "ground_state": {"method": "r²SCAN", "program": "dft", "energy_above_hull_meV_per_atom": 52, "magnetic_order": "none"}, "notes_on_the_results": {"notes": ["The plasma frequency is 5.79 eV in the ab plane and 5.84 along c, with a root mean square of 5.81. On their own k-mesh, these sums have 0.45 states per eV and atom at the Fermi level.", "The resistivity times λ is 11.4 × 10⁻¹⁶ Ω m² in the ab plane and 11.8 along c, with a harmonic mean of 11.5.", "The remaining notes are on the crystal's structure and ground state.", "Another structure of this formula, one from the Materials Project in space group Fm-3m, lies 21 meV per atom below the crystal."]}, "run_times": {"this_property": ["r²SCAN single point with band energies, 5 runs (4 atoms, 512 k-points): from 10 s (bands at 105 k-points) to 20 s (bands at 320 k-points) on 4 vCPUs (Intel Xeon), summing to 74 s.", "BoltzTraP2, band interpolation and Boltzmann transport, 3 runs (4 atoms, 5 bands): from 11 s (105 irreducible k-points) to 17 s (600 irreducible k-points) on 4 vCPUs (AMD EPYC), summing to 40 s.", "Together these used 7.6 vCPU-minutes."]}}